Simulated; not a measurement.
{"formula": "Bi2Se3", "space_group": "P2_1/m", "property": "electric field gradients and quadrupole couplings", "method": {"name": "r²SCAN+rVV10", "program": "dft", "known_error": "In our tests on 74 crystals, 83 quadrupole couplings of various elements lay typically 10% from the measured ones, and within 25% four times in five, though small ones can be far off."}, "notes": ["The gradients are for atoms at rest. Vzz is the tensor's principal value of largest size. A coupling is the size of eQVzz/h, for the isotope's tabulated quadrupole moment Q (Stone, IAEA, INDC(NDS)-0833, 2021, and for Bi arXiv:2503.19488). A site's number counts its element's sites in the structure's order. The gradients are calculated with harder PAW data than usual, which can change the gradients at elements other than Bi by about a tenth.", "Spin–orbit coupling is left out, which can move the gradients at and beside Bi. In our tests it moved some heavy elements' by next to nothing, and Bi's in Bi₂Se₃ by over half.", "The remaining notes are on the crystal's structure and ground state.", "Without spin–orbit coupling, the gap in r²SCAN+rVV10 of a compound of Pb, Bi or Po can be far wider than the real one, as it is in PbTe and Bi₂Te₃.", "With spin–orbit coupling a gap in r²SCAN+rVV10 is usually too narrow, so it needn't be nearer the real one than the gap without."], "values": {"sites": {"Bi1": {"Vzz_1e21_V_per_m2": 5.4, "asymmetry": 0.57, "Vzz_axis": "at 38° to its shortest bond (to Se)", "isotope": "209Bi", "quadrupole_coupling_size_MHz": 55.1, "highest_NQR_line_MHz": 8.94}, "Bi2": {"Vzz_1e21_V_per_m2": 1.46, "asymmetry": 0.73, "Vzz_axis": "at 58° to its shortest bond (to Se)", "isotope": "209Bi", "quadrupole_coupling_size_MHz": 14.9, "highest_NQR_line_MHz": 2.36}, "Se1": {"Vzz_1e21_V_per_m2": -4.57, "asymmetry": 0.32}, "Se2": {"Vzz_1e21_V_per_m2": 2.62, "asymmetry": 0.8}, "Se3": {"Vzz_1e21_V_per_m2": -4.75, "asymmetry": 0.01}}}, "structure": {"cell": {"a": 7.2, "b": 4.139, "c": 10.261, "beta": 88.39}, "sites": [["Bi", "2e", 0.0953, 0.25, 0.1455], ["Bi", "2e", 0.747, 0.25, 0.5175], ["Se", "2e", 0.0756, 0.25, 0.6666], ["Se", "2e", 0.4246, 0.25, 0.329], ["Se", "2e", 0.752, 0.25, 0.0148]], "relaxed_in": "r²SCAN+rVV10", "starting_structure": "a calculated one from the Alexandria database"}, "ground_state": {"method": "r²SCAN+rVV10", "program": "dft", "energy_above_hull_meV_per_atom": 13, "magnetic_order": "none"}, "notes_on_the_results": {"notes": ["By Löwdin's projections, Bi1's p orbital along the axis of Vzz holds 0.75 electrons, and the two across it 0.78 each on average; Bi2's p orbital along the axis of Vzz holds 0.77 electrons, and the two across it 0.78 each on average. These counts move charge from anions to cations, so they compare only between sites with like neighbours, and to about 0.03 electron. In our tests an imbalance of under 0.2 electron followed the gradient poorly.", "The remaining notes are on the crystal's structure and ground state.", "The crystal lies 13 meV per atom above another structure of this formula, a measured one (COD 9011965) in space group R-3m."]}, "run_times": {"this_property": ["r²SCAN+rVV10 single point with electric field gradients (10 atoms, 126 k-points, 800 eV cutoff): 25 s on 16 vCPUs (AMD EPYC).", "r²SCAN+rVV10 single point (10 atoms, 126 k-points): 16 s on 16 vCPUs (AMD EPYC).", "Together these used 11 vCPU-minutes."]}}